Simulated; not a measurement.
{"formula": "Ta3Al5", "space_group": "Cmmm", "property": "Bader charges", "method": {"name": "r²SCAN, with Bader's analysis of the density", "program": "our DFT code", "known_error": "In our tests on over 100 crystals, our DFT code's and VASP's mean charges of an element differed by 0.01 e in the median, and by about 0.3 e at most, in perchlorates, where our DFT code's match a calculation with all the electrons."}, "notes": ["Sites are numbered by element in the order of the structure's list, and are given only where an element's atoms differ by 0.05 e or more.", "A Bader charge is not an oxidation state: in a salt it's usually smaller, and in an alloy it also counts how the atoms share the space.", "Our own script averages the atoms' charges, and gives any maximum of the density on a bond between two like atoms of a non-metal or metalloid to those atoms.", "Electrons between the atoms, as in an electride, count as an atom's unless the density has a maximum there.", "The values leave out spin–orbit coupling."], "values": {"mean_charges_e": {"Ta": -0.58, "Al": 0.35}, "charges_of_unlike_sites_e": {"Ta1": -0.37, "Ta2": -0.68, "Al1": 0.59, "Al2": 0.26, "Al3": 0.31}, "mean_basin_volumes_Å3": {"Ta": 21.2, "Al": 13.2}}, "structure": {"cell": {"a": 8.096, "b": 8.392, "c": 3.81}, "sites": [["Ta", "2a", 0, 0, 0], ["Ta", "4h", 0.2604, 0, 0.5], ["Al", "2b", 0.5, 0, 0], ["Al", "4e", 0.25, 0.25, 0], ["Al", "4j", 0, 0.2448, 0.5]], "relaxed_in": "r²SCAN", "starting_structure": "a calculated one from the Alexandria database"}, "ground_state": {"method": "r²SCAN", "program": "our DFT code", "energy_above_hull_meV_per_atom": 82, "magnetic_order": "none"}, "run_times": {"this_property": ["Our DFT code, r²SCAN single point with Bader charges (8 atoms, 700 k-points): 4.2 min on 4 vCPUs (Intel Xeon)."]}}